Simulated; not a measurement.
{"formula": "CrRh3", "space_group": "Pm-3m", "property": "surface energy and work function", "of": {"face": "(1 1 0)", "termination": "half a plane of Rh, with CrRh at 1.34 Å beneath it as cut"}, "method": {"name": "r²SCAN on a slab", "program": "dft", "known_error": "In our r²SCAN tests on four faces of Fe and Ni, work functions were 0.25 to 1.0 eV too low, and Fe's mean surface energy matched measurement; other magnets' are untested."}, "notes": ["The slab was started in the crystal's magnetic order, and no other was tried at the face.", "The surface stress is rough: in our test on one face of a metal, it went from 0.8 to 1.9 N/m with the mesh and the thickness.", "The moments are sizes, for each element's outermost atoms, however deep those lie. Each is within a sphere whose radius is about 0.4 of its atom's shortest bond, so a change in that bond at the face changes the value by that alone.", "The cut leaves half of one plane on each side, and a face that ends in a whole plane can have very different values.", "The cut breaks 29.6 Cr–Rh (2.68 Å) and 29.6 Rh–Rh (2.68 Å) bonds per nm², for the two new faces together.", "The slab is bare and stoichiometric. A learned potential (PET-OMat) chose its cut and starting positions, from which r²SCAN relaxed it. A reconstruction may have been missed, and no other thickness was tried.", "The remaining notes are on the crystal's structure and ground state.", "r²SCAN can give a metal moments that are too large, or that the real one lacks, and can choose the wrong order."], "values": {"surface_energy_J_per_m2": 2.54, "work_function_eV": 4.47, "tensile_surface_stress_averaged_over_directions_N_per_m": 1.7, "outer_atoms_move_out_from_slab_middle_A": {"Rh": -0.15}, "moment_within_spheres_of_topmost_atoms_μB": {"Cr": 3.06}, "their_moment_within_spheres_in_the_crystal_μB": {"Cr": 2.85}}, "structure": {"cell": {"a": 3.784}, "sites": [["Cr", "1a", 0, 0, 0], ["Rh", "3c", 0, 0.5, 0.5]], "relaxed_in": "r²SCAN", "starting_structure": "a calculated one from the Materials Project", "slab": {"atoms": 32, "thickness_A": 10.7, "surface_cell": {"a": 5.35, "b": 7.57, "gamma": 90.0}}}, "ground_state": {"method": "r²SCAN", "program": "dft", "energy_above_hull_meV_per_atom": 0, "magnetic_order": "antiferromagnetic"}, "notes_on_the_results": {"notes": ["Another cut of this face gives 2.5 J/m², as the mean of its two sides.", "The remaining notes are on the crystal's structure and ground state.", "An estimate puts this formula's other structure higher. It rests on a stored DFT result in the DFT code's r²SCAN."]}, "run_times": {"this_property": ["The learned potential PET-OMat, screening and relaxations of candidate slabs, 3 runs (at most 96 atoms): from 19 s (1 face) to 36 s (8 faces) on 16 vCPUs, summing to 77 s.", "r²SCAN relaxation in a fixed cell, 4 runs (spin-polarised, cell with vacuum): from 3.5 min (24 atoms, 49 k-points, 5 steps) to 8.8 min (32 atoms, 35 k-points, 4 steps) on 16 vCPUs, summing to 24 min.", "r²SCAN single point, 5 runs (spin-polarised): from 2.5 min (24 atoms, 121 k-points, cell with vacuum) to 10 min (32 atoms, 88 k-points, cell with vacuum) on 16 vCPUs, summing to 28 min.", "r²SCAN single point, 2 runs (8 atoms, spin-polarised): 3.2 min (1,815 k-points) and 13 min (2,178 k-points) on 4 vCPUs (Intel Xeon).", "Together these used 15 vCPU-hours.", "These runs were for 4 cuts of its faces together."]}}